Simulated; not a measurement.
{"formula": "Na3Ce2PrS6", "space_group": "C2/m", "property": "relaxed structure and formation energy", "method": {"name": "r²SCAN", "program": "our DFT code", "known_error": "On compounds of trivalent lanthanides with 4f in the core in our tests, it missed measured volumes by 1.5% and five formation enthalpies by 0.1 eV per atom on average. Its competing phases and elements may have used any of our builds. Put on one zero, their energies agreed within 0.13 meV per atom in nine of ten, but about one magnetic run in fifty ended in another state."}, "notes": ["A learned potential took the relaxation's first steps, and DFT finished it. No distortion of lower symmetry was looked for, except any that an order of spins or orbitals brings, so the crystal may be unstable against one.", "The hull is built from a list of measured and predicted phases of these elements, in the same method. Most of those were relaxed by a learned potential and then loosely by DFT, which in a few left the potential's cell as it was.", "A label such as Na1 counts that element's sites, in the structure's order.", "The formation energy is relative to bcc Na, fcc Ce, double hcp Pr and orthorhombic S₈.", "Our list of phases has no other structure of this formula, so none was compared.", "Pr is calculated as trivalent, with its 4f electrons held in the core, so their moment and levels are left out. Its PAW file is pslibrary's, regenerated with an added f projector that was set by agreement with VASP.", "Holding 4f in the core leaves false steps in formation energy from one lanthanide to the next. The energy above the hull mostly cancels these steps. r²SCAN leaves the 4f electron of trivalent Ce at the Fermi level, which can make an insulator a metal. A partly filled 4f shell has several states in r²SCAN, and a calculation can end in one that is up to 0.1 eV per atom above the lowest. A frozen 4f shell overstates the lanthanides' contraction. In our r²SCAN tests against measured cells, insulators' volumes were typically 2% too large with Pr or Nd and 1 to 2% too small with Dy to Tm, against 0.5% too large with Y, La or Lu.", "Beside the open 4f shell of trivalent Ce, Eu or Yb, the gap in r²SCAN usually opens at the 4f levels, and was 4 to 8 times too narrow in our tests on five oxides.", "r²SCAN can choose the wrong magnetic order, or give one to a crystal that really has none.", "The moment on Ce is the spin alone, without the orbital moment, which opposes the spin and is usually larger."], "caution": "Some of these results are doubtful; see the notes after them.", "values": {"formation_energy_eV_per_atom": -2.083, "energy_above_hull_meV_per_atom": 0, "band_gap_eV": 0.75, "gap_is_direct": false, "least_direct_gap_eV": 0.79, "density_g_per_cm3": 3.79, "volume_Å3_per_atom": 24.91, "magnetic_order_without_the_4f_moments_of_Pr": "ferromagnetic", "kind_of_order_is_decided_in_this_method": false, "net_moment_without_the_4f_moments_of_Pr_μB_per_formula_unit": 2.0, "dimensions_of_bonding": 3, "is_polar": false, "nearest_neighbours_Å": {"Ce–S": 2.86, "Pr–S": 2.87, "Na–S": 2.97}, "neighbours": {"Na1": "6 S (2 at 2.97 and 4 at 2.98 Å) [NaS₆ octahedron]", "Na2": "6 S (2 at 2.97 and 4 at 2.98 Å) [NaS₆ octahedron]", "Ce": "6 S (2 at 2.86 and 4 at 2.87 Å) [CeS₆ octahedron, angles 87 to 93°]", "Pr": "6 S at 2.87 Å [PrS₆ octahedron, angles 87 to 93°]", "S1": "2 Ce at 2.87 Å, 1 Pr at 2.87 Å and 3 Na (1 at 2.97 and 2 at 2.98 Å)", "S2": "2 Ce at 2.86 and 2.87 Å, 1 Pr at 2.87 Å and 3 Na (1 at 2.97 and 2 at 2.98 Å)"}, "lowest_mixture_of_other_formulas": [{"formula": "NaCeS2", "space_group": "R-3m", "share_of_atoms": 0.667, "formation_energy_eV_per_atom": -2.094, "structure_is_from": "the Materials Project"}, {"formula": "NaPrS2", "space_group": "R-3m", "share_of_atoms": 0.333, "formation_energy_eV_per_atom": -2.061, "structure_is_from": "the Materials Project"}], "energy_above_that_mixture_meV_per_atom": -1}, "structure": {"cell": {"a": 7.216, "b": 12.498, "c": 7.052, "beta": 109.94}, "sites": [["Na", "2a", 0, 0, 0], ["Na", "4g", 0, 0.3333, 0], ["Ce", "4h", 0, 0.1667, 0.5], ["Pr", "2d", 0, 0.5, 0.5], ["S", "4i", 0.2444, 0, 0.7359], ["S", "8j", 0.2456, 0.3329, 0.7355]], "relaxed_in": "r²SCAN", "before_relaxation": {"source": "a calculated one from the Alexandria database", "space_group": "C2/m", "cell": {"a": 7.186, "b": 12.446, "c": 7.086, "beta": 109.76}, "sites": [["Na", "2a", 0, 0, 0], ["Na", "4g", 0, 0.3336, 0], ["Ce", "4h", 0, 0.1667, 0.5], ["Pr", "2d", 0, 0.5, 0.5], ["S", "4i", 0.2418, 0, 0.7339], ["S", "8j", 0.2459, 0.3319, 0.7331]]}}, "notes_on_the_results": {"notes": ["Through its 6 S, each Na shares edges with 6 Na, 4 Ce and 2 Pr, and corners with 4 Ce and 2 Pr. Through its 6 S, Ce shares edges with 6 Na, 3 Ce and 3 Pr, and corners with 6 Na. Through its 6 S, Pr shares edges with 6 Na and 6 Ce, and corners with 6 Na.", "The magnetic order is undecided, since the lowest states are too close to rank with confidence.", "The gap depends on the order: in r²SCAN and on the same k-points, another state, with opposed spins and no net moment, has a gap that is 0.12 eV wider.", "The band gap is indirect, from the zone-boundary point k = (0, 0, 0.5) to the zone-boundary point k = (0.5, 0.5, −0.5). Both edges of the gap belong to the majority spin. The least direct gap within one spin lies at the zone-boundary point k = (0, 1, 0). Here k is in the reciprocal axes of the conventional cell."]}, "run_times": {"relaxation_and_ground_state": ["The learned potential PET-OMat, first guess at the structure, which DFT may not use (12 atoms): 7 s on 4 vCPUs (AMD EPYC).", "Our DFT code, r²SCAN single point, 3 runs (12 atoms, spin-polarised): from 92 s to 2.3 min (both of those: 4×4×4 k-mesh, light settings) on 4 vCPUs (Intel Xeon), summing to 5.5 min.", "Our DFT code, r²SCAN single point, 7 runs (spin-polarised): from 13 s (24 atoms, 32 k-points, light settings) to 90 s (12 atoms, 150 k-points) on 16 vCPUs, summing to 5.0 min.", "Our DFT code, r²SCAN relaxation (12 atoms, 4×4×4 k-mesh, spin-polarised, 6 steps): 2.5 min on 16 vCPUs (Intel Xeon).", "Our DFT code, r²SCAN single point (12 atoms, 4×4×4 k-mesh, light settings): 19 s on 4 vCPUs (Intel Xeon).", "Our DFT code, r²SCAN single point, 6 runs (spin-polarised): from 9 s to 41 s (both of those: 24 atoms, 32 k-points, light settings) on 16 vCPUs, summing to 2.4 min.", "Our DFT code, r²SCAN single point with band energies, 2 runs (12 atoms, 150 k-points, spin-polarised): 50 s (bands at 23 k-points) and 2.1 min (bands at 153 k-points) on 16 vCPUs (Intel Xeon).", "Together these used 3.8 vCPU-hours."]}}